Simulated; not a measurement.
{"formula": "YNbO4", "space_group": "C2/c", "property": "refractive index and optical absorption", "method": {"name": "r²SCAN by independent particles, moved to HSE06's gap, without excitons, local fields, phonons or spin–orbit coupling", "program": "dft", "known_error": "In our tests on 54 crystals with direct gaps over 1.2 eV, it missed the refractive index measured below the gap by 3% on average, while Abbe numbers were about a quarter too high, and absorption near the edge was often only half the measured."}, "notes": ["The onsets share the error of HSE06's gap. In our tests on 35 oxides of early transition metals to which it gave over 4 eV, HSE06's gap was always wider than the measured one, mostly an edge of absorption, by 1.0 eV on average.", "Coordinates of k are in the reciprocal axes of the conventional cell.", "The remaining notes are on the crystal's structure and ground state.", "In a wide-gap oxide of Ti, V, Nb, Ta, Mo or W, the gap in r²SCAN is typically 0 to 15% below the measured edge of absorption, by our tests."], "values": {"refractive_index_at_long_wavelengths": 2.09, "electronic_permittivity": 4.38, "refractive_index_at_589_nm": 2.14, "refractive_index_at_589_nm_by_polarisation": {"along b": 2.09, "nearly perpendicular to the bc plane": 2.12, "at 8° from c": 2.2}, "birefringence_at_long_wavelengths": 0.108, "birefringence_at_589_nm": 0.118, "abbe_number": 36, "onset_of_direct_absorption_at_1_per_μm_eV": 5.39, "onset_above_band_gap_eV": 0.15, "onset_of_direct_absorption_at_10_per_μm_eV": 5.69, "direct_absorption_at_589_nm_per_μm": 0, "efficiency_of_an_ideal_solar_cell_0.5_μm_thick_by_direct_absorption_percent": 0.0}, "structure": {"cell": {"a": 7.084, "b": 10.985, "c": 5.093, "beta": 131.81}, "sites": [["Y", "4e", 0, 0.1285, 0.25], ["Nb", "4e", 0, 0.6081, 0.25], ["O", "8f", 0.1604, 0.2896, 0.6617], ["O", "8f", 0.2469, 0.4675, 0.2017]], "relaxed_in": "r²SCAN", "starting_structure": "a measured one from the Crystallography Open Database"}, "measured": ["The measured optical gap is 4.4 eV, at an unstated temperature, from Tauc plots of transmittance, on a single crystal, taken here to be of the form with space group C2/c (Zhou et al., 2024).", "A measured optical gap includes the effect of vibrations, which usually narrow it, by as much as 1 eV in the widest gaps. The exciton's binding lowers it too, and only some calculations include that. It can lie above a calculated one where the gap is indirect or forbidden, or where it is read from a Tauc plot, which depends on the kind of transition that is assumed."], "ground_state": {"method": "r²SCAN", "program": "dft", "energy_above_hull_meV_per_atom": 0, "magnetic_order": "none"}, "notes_on_the_results": {"notes": ["Every transition is moved up by 1.07 eV, which makes the least direct gap 5.38 eV, as in HSE06. The band gap in HSE06 is 5.24 eV, and without phonons nothing is absorbed between the two.", "The transition across r²SCAN's least direct gap, at a point near k = (0, 0.85, 0), is weak: its Kane energy 2|p|²/m is 0.65 eV, as a mean over polarisations. The first transition at that point whose mean Kane energy is 1 eV or more lies 1.04 eV higher.", "Some polarisation reaches 1 per μm at 5.38 eV, and at 5.63 eV all of them do, a spread of 0.25 eV.", "Up to 12 eV, the mean ε₂, smoothed, has peaks of 5.8 at 6.5 eV and 7.5 at 9.5 eV."]}, "run_times": {"this_property": ["HSE06 single point with band energies (12 atoms, 45 k-points, bands at 6 k-points): 56 s on 16 vCPUs (Intel Xeon).", "r²SCAN single point with independent-particle optics, 2 runs (12 atoms, 120 k-points): 11 s (1 k-point for the optics, 41 empty bands) and 2.5 min (54 empty bands) on 4 vCPUs (AMD EPYC).", "Together these used 26 vCPU-minutes."]}}